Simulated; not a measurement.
{"formula": "Ca3LaMn4O12", "space_group": "Pm", "property": "magnetic ground state among collinear orders", "method": {"name": "r²SCAN+U (U = 1.7 eV on Mn)", "program": "dft", "known_error": "On oxides and halides with a U in our tests, it told rightly whether a magnet has a net moment or is an antiferromagnet in 158 of 184, missed measured ordered moments by 0.3 μB on average, and gave an order to 10 of 11 that really have none. Its competing phases and elements may have used one too. Put on one zero, their energies agreed within 0.13 meV per atom in nine of ten, but about one magnetic run in fifty ended in another state."}, "notes": ["The moments are spins alone, and a site's is that within a sphere whose radius is about 0.4 of its atom's shortest bond.", "A label such as Mn1 counts that element's sites, in the structure's order.", "The polarisation is averaged over about 0.1 eV."], "caution": "Some of these results are doubtful; see the notes after them.", "values": {"magnetic_order": "ferromagnetic", "kind_of_order_is_decided_in_this_method": true, "net_moment_μB_per_formula_unit": 13.0, "magnetisation_T": 0.7, "site_moments_μB": {"Mn1": 2.87, "Mn2": 2.86}, "spin_polarisation_at_fermi_level_percent": 100, "whole_band_gap_of_the_insulating_spin_eV": 2.96, "list_of_orders": [{"order": "parallel spins", "energy_meV_per_magnetic_atom": 0}, {"order": "spins opposed in none of the Mn1–Mn1 pairs at 3.69 Å, none of the Mn2–Mn2 pairs at 3.70 Å, none of the Mn1–Mn2 pairs at 3.79 Å and all of the Mn2–Mn2 pairs at 3.85 Å", "energy_meV_per_magnetic_atom": 14.6}, {"order": "spins opposed in all of the Mn1–Mn1 pairs at 3.69 Å, all of the Mn2–Mn2 pairs at 3.70 Å, none of the Mn1–Mn2 pairs at 3.79 Å and none of the Mn2–Mn2 pairs at 3.85 Å", "energy_meV_per_magnetic_atom": 18.4}, {"order": "spins opposed in all of the Mn1–Mn1 pairs at 3.69 Å, all of the Mn2–Mn2 pairs at 3.70 Å, all of the Mn1–Mn2 pairs at 3.79 Å and all of the Mn2–Mn2 pairs at 3.85 Å", "energy_meV_per_magnetic_atom": 131}]}, "structure": {"cell": {"a": 5.345, "b": 7.554, "c": 5.362, "beta": 90.3}, "sites": [["Ca", "1a", 0, 0, 0], ["Ca", "1a", 0.4858, 0, 0.4945], ["Ca", "1b", 0.4996, 0.5, 0.4275], ["La", "1b", 0.9891, 0.5, 0.9388], ["Mn", "2c", 0.4928, 0.2446, 0.9614], ["Mn", "2c", 0.9927, 0.2452, 0.4626], ["O", "1a", 0.5649, 0, 0.9398], ["O", "1a", 0.9202, 0, 0.4515], ["O", "1b", 0.0609, 0.5, 0.4631], ["O", "1b", 0.4392, 0.5, 0.9772], ["O", "2c", 0.205, 0.2149, 0.7488], ["O", "2c", 0.2748, 0.2128, 0.2439], ["O", "2c", 0.7095, 0.2885, 0.6785], ["O", "2c", 0.774, 0.2783, 0.1808]], "relaxed_in": "r²SCAN+U (U = 1.7 eV on Mn)", "starting_structure": "a calculated one from the Alexandria database"}, "ground_state": {"method": "r²SCAN+U", "program": "dft", "energy_above_hull_meV_per_atom": 6}, "notes_on_the_results": {"notes": ["By their coarse meshes of k-points, the list's energies can be several meV off.", "The pairs that O bridges at over 140° are Mn–O–Mn at 3.70 to 3.86 Å (155 to 162°).", "This is the lowest state found from 33 collinear starts. The list's distances and energies, per Mn, are from rougher runs with fewer k-points, on the structure relaxed from parallel spins. With the two compared states relaxed and with the full k-points, the best other state of short period (spins opposed in all of the Mn1–Mn1 pairs at 3.69 Å, all of Mn2–Mn2 at 3.70 Å, none of Mn1–Mn2 at 3.79 Å and all of Mn2–Mn2 at 3.85 Å) lies 15.0 meV per Mn higher. An order that turns over less often, as with two layers up and two down, lies closer to parallel spins, at +12.6 meV per Mn with the full k-points, but isn't counted as the best other state. The list leaves out further states, from +25 up.", "The electrons with a U may settle in several states, and this is the lowest that a search found in this cell.", "The ground state's Fermi level lies about 0.7 eV above a gap of about 0.6 eV, with 1 electron between them for every 20 atoms. It is a half-metal, with its gap in the minority spin.", "The crystal comes out as a metal with its U, which suits insulators: a U favours moments, and an order of charges or orbitals that would open a gap can be missed."]}}